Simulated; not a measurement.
{"material": "RhGe on O-terminated diamond(111)", "family": "contacts to diamond", "design": {"semiconductor": "diamond", "face": "(111)", "contact": "RhGe", "termination": "O"}, "name": "RhGe on O-terminated diamond(111)", "semiconductor": "diamond", "semiconductor_face": "(111)", "contact": "RhGe", "contact_structure": "MnP type", "contact_space_group": "Pnma", "spin": "none, so any magnetic order is left out", "terminating_element": "O", "segregated_element": null, "method": "Periodic cells of alternating semiconductor and contact, each with two interfaces and its own orientation of the contact, which takes the strain. The learned potential PET-MAD chose each cell's endings and arrangement. Our DFT code then relaxed all but the semiconductor's middle in r²SCAN (PAW, 480 eV). A barrier joins r²SCAN's Fermi level to the bulk's HSE06 band edges through the electrostatic potential in that middle, with spin–orbit coupling in the valence edge. It and the interface energy are means of the cell's two interfaces. The interface energy is against the bulk semiconductor and the strained contact, whose strain energy is the learned potential's, at the chemical potentials given, which are in the middle of any range that is left free, and against the pure element for any added atoms. That with no reservoir has each cell at the potentials that favour it least, of those that the two crystals allow. A relaxation has settled once its forces are under 0.12 eV/Å and the next step promises under 0.03 eV, or once they are under 0.35 eV/Å and two steps have gained under 0.03 eV.", "check_against_measurements": {"summary": "This method failed its comparison with measurements on such contacts. Against published hole barriers of 38 contacts on bare or terminated diamond, it was 0.62 eV off (root mean square), and 0.31 eV too high on average. The difference between two contacts or terminations was 0.66 eV off, which ties with the 0.67 eV of predicting none. Compounds and interface energies are unchecked. That comparison came before terminated faces were made to keep their order, and a rerun of most of those cases was no better. The calculated gap is 5.30 eV, against a measured 5.47 (as quoted by Baumann and Nemanich, Journal of Applied Physics 83, 2072, 1998). So these values are this method's, and aren't known to be a real contact's.", "properties": {}}, "notes": ["with one cell, the barrier is that of the arrangement found, and another search could give a different one", "the interface energy includes the added atoms' binding, against their own gas or crystal, so it can be negative", "every interface is clean and at 0 K; the search lets the outer 3 to 4 Å of each crystal mix, which for a reactive metal can take up most or all of the contact, as that may be only 11 Å thick", "the search is short and can miss the lowest arrangement, and the barriers have no image lowering or band bending", "the k-mesh is shifted to leave out the zone's centre, so states at a band's very edge aren't sampled; a negative barrier means that the Fermi level lies in the band, and its size is rough", "VASP supplied the band edges' small steps from the k-mesh to the true extrema, and the spin–orbit shift", "each face has one terminating atom for each of its outer atoms, and the search favoured arrangements that keep that layer on it under the contact"], "caution": "Some of these results are doubtful; see the notes after them.", "electron_barrier_eV": 4.09, "hole_barrier_eV": 1.21, "hse06_band_gap_eV": 5.3, "interface_energy_J_per_m2": -2.15, "interface_energy_with_no_reservoir_J_per_m2": -1.69, "values_are": "means over the cells", "cells_without_a_result": 0, "barrier_standard_error_eV": 0.52, "barrier_standard_error_is": "from the 0.52 eV by which such a contact's cells usually scatter", "chemical_potentials_against_the_elements_eV": {"C": 0.0, "Rh": -0.56, "Ge": -0.56}, "cells": [{"contact_face": "(001)", "contact_strains_percent": [2.0, 0.2], "area_angstrom2": 38.4, "formula": "C154Ge20O14Rh16", "electron_barrier_eV": 4.09, "hole_barrier_eV": 1.21, "interface_energy_J_per_m2": -2.15, "k_mesh": [6, 6, 1], "largest_force_eV_per_angstrom": 0.324, "relaxation_settled": true, "thickest_mixed_layer_angstrom": 0.0, "contact_atoms": 36, "contact_atoms_over_3.6_angstrom_from_the_semiconductors": 28, "structure_from_the_learned_potential": {"lattice_angstrom": [[-1.259, 6.541, 0.0], [-5.035, -4.361, 0.0], [1.261, 4.744, 39.429]], "species": ["Ge", "Ge", "Rh", "Rh", "Rh", "Rh", "Ge", "Ge", "Ge", "Ge", "O", "O", "O", "O", "O", "O", "O", "C", "C", "C", "C", "C", "C", "C", "C", "C", "C", "C", "C", "C", "C", "C", "C", "C", "C", "C", "C", "C", "C", "C", "C", "C", "C", "C", "C", "C", "C", "C", "C", "C", "C", "C", "C", "C", "C", "C", "C", "C", "C", "C", "C", "C", "C", "C", "C", "C", "C", "C", "C", "C", "C", "C", "C", "C", "C", "C", "C", "C", "C", "C", "C", "C", "C", "C", "C", "C", "C", "C", "C", "C", "C", "C", "C", "C", "C", "C", "C", "C", "C", "C", "C", "C", "C", "C", "C", "C", "C", "C", "C", "C", "C", "C", "C", "C", "C", "C", "C", "C", "C", "C", "C", "C", "C", "C", "C", "C", "C", "C", "C", "C", "C", "C", "C", "C", "C", "C", "C", "C", "C", "C", "C", "C", "C", "C", "C", "C", "C", "C", "C", "C", "C", "C", "C", "C", "C", "C", "C", "C", "C", "C", "C", "C", "C", "C", "C", "C", "C", "C", "C", "C", "C", "O", "O", "O", "O", "O", "O", "O", "Ge", "Ge", "Ge", "Ge", "Rh", "Rh", "Rh", "Rh", "Ge", "Ge", "Ge", "Ge", "Rh", "Rh", "Rh", "Rh", "Ge", "Ge", "Ge", "Ge", "Rh", "Rh", "Rh", "Rh", "Ge", "Ge"], "cartesian_positions_angstrom": [[-2.962, 4.483, -16.133], [-5.534, 2.428, -16.066], [-5.658, 0.036, -15.105], [-3.184, 2.161, -14.991], [-1.352, -0.047, -14.81], [-3.74, -2.014, -14.794], [-0.987, 2.149, -13.72], [-3.552, 0.107, -13.322], [-1.385, 5.27, -12.99], [-3.982, 3.475, -12.928], [-5.05, 0.015, -11.987], [-1.309, 2.227, -11.969], [-2.566, 4.333, -11.941], [-2.443, -0.019, -11.927], [-4.994, -4.264, -11.912], [-3.78, 2.083, -11.881], [-3.816, -2.133, -11.868], [-1.249, 2.184, -10.587], [-5.023, 0.006, -10.55], [-2.522, 0.004, -10.545], [-2.528, 4.358, -10.506], [0.004, 0.011, -10.527], [-3.777, 2.175, -10.498], [-3.772, -2.18, -10.495], [-5.032, -1.447, -10.028], [-1.259, 0.729, -10.031], [-1.252, 5.092, -10.032], [-2.516, 2.904, -10.012], [-3.775, 0.728, -10.01], [-2.519, -1.447, -9.991], [-5.036, 2.906, -9.98], [-2.51, 2.911, -8.469], [-5.037, -1.448, -8.483], [-1.258, 5.089, -8.483], [-1.254, 0.73, -8.487], [-2.514, -1.452, -8.463], [-3.774, 0.72, -8.473], [-5.034, 2.904, -8.457], [-1.252, 3.639, -7.958], [-1.257, -0.726, -7.964], [-5.036, -2.9, -7.955], [-3.776, -0.729, -7.953], [-5.033, 1.446, -7.955], [-2.511, 1.452, -7.962], [-3.774, 3.636, -7.95], [-5.034, -2.907, -6.415], [-3.777, -0.723, -6.414], [-1.26, 3.635, -6.417], [-2.515, 1.456, -6.419], [-1.255, -0.723, -6.423], [-3.775, 3.631, -6.415], [-5.034, 1.456, -6.418], [-1.256, 2.182, -5.907], [-5.038, 0.004, -5.903], [-3.774, 2.179, -5.905], [0.002, 0.0, -5.901], [-3.774, -2.178, -5.907], [-2.514, 0.003, -5.906], [-2.518, 4.363, -5.905], [-3.776, 2.182, -4.366], [-1.256, 2.182, -4.367], [-5.037, -0.001, -4.361], [-3.777, -2.177, -4.366], [-5.04, -4.358, -4.359], [-2.522, 0.001, -4.362], [-2.514, 4.362, -4.362], [-5.035, -1.453, -3.851], [-1.256, 5.09, -3.849], [-3.78, 0.731, -3.852], [-5.036, 2.909, -3.855], [-1.263, 0.73, -3.851], [-2.516, 2.905, -3.853], [-2.516, -1.455, -3.852], [-5.036, -1.454, -2.313], [-1.259, 5.088, -2.313], [-3.777, 0.727, -2.313], [-5.036, 2.907, -2.313], [-1.259, 0.727, -2.313], [-2.518, 2.907, -2.313], [-2.518, -1.454, -2.313], [-3.777, -0.727, -1.799], [-5.036, 1.454, -1.799], [-2.518, 1.454, -1.799], [-3.777, 3.634, -1.799], [-5.036, -2.907, -1.799], [-1.259, 3.634, -1.799], [-1.259, -0.727, -1.799], [-3.777, -0.727, -0.257], [-5.036, 1.454, -0.257], [-2.518, 1.454, -0.257], [-3.777, 3.634, -0.257], [-5.036, -2.907, -0.257], [-1.259, 3.634, -0.257], [-1.259, -0.727, -0.257], [-2.518, 0.0, 0.257], [-3.777, 2.18, 0.257], [-1.259, 2.18, 0.257], [-2.518, 4.361, 0.257], [-3.777, -2.18, 0.257], [-5.036, 0.0, 0.257], [-1.259, 6.541, 0.257], [-2.518, 0.0, 1.799], [-3.777, 2.18, 1.799], [-1.259, 2.18, 1.799], [-2.518, 4.361, 1.799], [-3.777, -2.18, 1.799], [-5.036, 0.0, 1.799], [-1.259, 6.541, 1.799], [-1.259, 0.727, 2.313], [-2.518, 2.907, 2.313], [-5.036, -1.454, 2.313], [-1.259, 5.088, 2.313], [-2.518, -1.454, 2.313], [-3.777, 0.727, 2.313], [-5.036, 2.907, 2.313], [-1.26, 0.726, 3.852], [-2.519, 2.907, 3.853], [-5.038, -1.453, 3.852], [-1.262, 5.088, 3.852], [-2.52, -1.453, 3.852], [-3.778, 0.727, 3.852], [-5.036, 2.906, 3.851], [-3.778, 3.634, 4.363], [-5.035, -2.907, 4.36], [-1.261, -0.727, 4.365], [-5.038, 1.452, 4.362], [-3.779, -0.727, 4.363], [-1.26, 3.635, 4.363], [-2.518, 1.453, 4.364], [-1.264, -0.724, 5.906], [-3.781, 3.63, 5.904], [-5.039, -2.905, 5.9], [-5.04, 1.454, 5.904], [-2.522, 1.455, 5.906], [-3.781, -0.726, 5.905], [-1.263, 3.634, 5.904], [-2.523, 4.361, 6.412], [-3.782, 2.176, 6.42], [-1.261, 2.182, 6.416], [-2.523, 0.001, 6.418], [-3.78, -2.182, 6.415], [-5.039, -0.001, 6.417], [-6.297, 2.184, 6.416], [-2.524, 4.361, 7.948], [-1.263, 2.182, 7.955], [-3.782, 2.18, 7.962], [-3.78, -2.18, 7.957], [-2.521, -0.0, 7.959], [-5.041, -4.358, 7.956], [-5.036, -0.003, 7.957], [-1.263, 5.088, 8.46], [-2.524, 2.908, 8.467], [-1.263, 0.735, 8.473], [-5.041, 2.91, 8.476], [-2.525, -1.453, 8.472], [-5.035, -1.458, 8.478], [-3.778, 0.721, 8.48], [-1.264, 5.091, 9.982], [-2.52, 2.905, 9.994], [-1.264, 0.729, 10.012], [-2.526, -1.45, 10.012], [-5.039, -1.456, 10.025], [-5.038, 2.908, 10.026], [-3.781, 0.726, 10.027], [-1.262, -0.72, 10.497], [-1.265, 3.635, 10.489], [-3.767, 3.64, 10.507], [-5.044, 1.447, 10.522], [-5.046, -2.913, 10.542], [-2.518, 1.454, 10.543], [-3.787, -0.729, 10.59], [-1.222, 3.589, 11.864], [-1.262, -0.627, 11.88], [-5.074, 1.355, 11.909], [-2.592, 1.481, 11.925], [-3.733, 3.664, 11.942], [-3.728, -0.774, 11.971], [-5.014, -2.913, 11.979], [-2.316, 4.522, 12.922], [-4.915, 2.728, 12.985], [-1.482, 1.36, 13.32], [-4.037, -0.695, 13.722], [-1.291, 3.487, 14.792], [-3.684, 1.512, 14.806], [-1.842, -0.683, 14.994], [-4.415, -2.932, 15.097], [-5.792, 1.22, 16.068], [-3.33, 3.525, 16.128], [-5.522, -1.62, 17.021], [-2.983, 0.578, 16.962], [-3.148, -1.757, 17.835], [-0.646, 0.361, 17.784], [-2.546, 2.559, 18.434], [-5.015, 0.4, 18.406], [-4.932, 2.785, 19.269], [-2.387, 4.974, 19.294], [-3.875, -0.938, 20.16], [-1.385, 1.236, 20.132], [-1.225, 3.652, 20.993], [-3.79, 1.45, 21.023], [-4.404, -2.934, 21.588], [-1.866, -0.687, 21.64], [-3.288, 3.471, 22.406], [-5.825, 1.273, 22.466]]}, "structure_relaxed_in_r2scan": {"lattice_angstrom": [[-1.259, 6.541, 0.0], [-5.035, -4.361, 0.0], [1.317, 4.812, 39.445]], "species": ["Ge", "Ge", "Rh", "Rh", "Rh", "Rh", "Ge", "Ge", "Ge", "Ge", "O", "O", "O", "O", "O", "O", "O", "C", "C", "C", "C", "C", "C", "C", "C", "C", "C", "C", "C", "C", "C", "C", "C", "C", "C", "C", "C", "C", "C", "C", "C", "C", "C", "C", "C", "C", "C", "C", "C", "C", "C", "C", "C", "C", "C", "C", "C", "C", "C", "C", "C", "C", "C", "C", "C", "C", "C", "C", "C", "C", "C", "C", "C", "C", "C", "C", "C", "C", "C", "C", "C", "C", "C", "C", "C", "C", "C", "C", "C", "C", "C", "C", "C", "C", "C", "C", "C", "C", "C", "C", "C", "C", "C", "C", "C", "C", "C", "C", "C", "C", "C", "C", "C", "C", "C", "C", "C", "C", "C", "C", "C", "C", "C", "C", "C", "C", "C", "C", "C", "C", "C", "C", "C", "C", "C", "C", "C", "C", "C", "C", "C", "C", "C", "C", "C", "C", "C", "C", "C", "C", "C", "C", "C", "C", "C", "C", "C", "C", "C", "C", "C", "C", "C", "C", "C", "C", "C", "C", "C", "C", "C", "O", "O", "O", "O", "O", "O", "O", "Ge", "Ge", "Ge", "Ge", "Rh", "Rh", "Rh", "Rh", "Ge", "Ge", "Ge", "Ge", "Rh", "Rh", "Rh", "Rh", "Ge", "Ge", "Ge", "Ge", "Rh", "Rh", "Rh", "Rh", "Ge", "Ge"], "cartesian_positions_angstrom": [[-2.945, 4.406, -16.108], [-5.577, 2.448, -16.04], [-5.67, 0.051, -15.1], [-3.214, 2.06, -14.984], [-1.421, -0.069, -14.809], [-3.725, -1.968, -14.785], [-1.006, 2.168, -13.73], [-3.581, 0.085, -13.29], [-1.359, 5.253, -12.986], [-3.975, 3.485, -12.926], [-5.047, 0.02, -11.98], [-1.31, 2.218, -11.978], [-2.556, 4.337, -11.966], [-2.441, -0.02, -11.938], [-5.004, -4.261, -11.937], [-3.77, 2.089, -11.886], [-3.82, -2.144, -11.878], [-1.258, 2.178, -10.596], [-5.032, 0.004, -10.542], [-2.523, -0.007, -10.558], [-2.532, 4.356, -10.524], [-0.001, 0.006, -10.542], [-3.783, 2.17, -10.502], [-3.775, -2.18, -10.508], [-5.037, -1.454, -10.039], [-1.266, 0.724, -10.043], [-1.262, 5.087, -10.042], [-2.516, 2.905, -10.025], [-3.776, 0.718, -10.019], [-2.52, -1.455, -10.006], [-5.041, 2.908, -10.0], [-2.512, 2.908, -8.478], [-5.038, -1.456, -8.49], [-1.261, 5.088, -8.487], [-1.26, 0.734, -8.492], [-2.514, -1.455, -8.478], [-3.775, 0.72, -8.478], [-5.04, 2.905, -8.473], [-1.251, 3.634, -7.972], [-1.26, -0.722, -7.973], [-5.04, -2.908, -7.968], [-3.776, -0.731, -7.967], [-5.035, 1.45, -7.969], [-2.516, 1.453, -7.972], [-3.777, 3.632, -7.962], [-5.037, -2.907, -6.426], [-3.776, -0.728, -6.425], [-1.259, 3.635, -6.428], [-2.521, 1.456, -6.429], [-1.255, -0.728, -6.428], [-3.775, 3.635, -6.421], [-5.037, 1.448, -6.429], [-1.26, 2.18, -5.912], [-5.034, -0.001, -5.912], [-3.78, 2.18, -5.914], [0.003, -0.003, -5.913], [-3.778, -2.18, -5.908], [-2.515, 0.001, -5.914], [-2.515, 4.359, -5.906], [-3.778, 2.179, -4.373], [-1.261, 2.178, -4.37], [-5.036, -0.001, -4.371], [-3.779, -2.18, -4.367], [-5.032, -4.359, -4.373], [-2.515, -0.002, -4.37], [-2.518, 4.361, -4.366], [-5.039, -1.454, -3.854], [-1.257, 5.089, -3.855], [-3.776, 0.725, -3.857], [-5.034, 2.908, -3.853], [-1.255, 0.724, -3.855], [-2.519, 2.906, -3.855], [-2.518, -1.455, -3.854], [-5.036, -1.454, -2.313], [-1.259, 5.088, -2.313], [-3.777, 0.727, -2.313], [-5.036, 2.907, -2.313], [-1.259, 0.727, -2.313], [-2.518, 2.907, -2.313], [-2.518, -1.454, -2.313], [-3.777, -0.727, -1.799], [-5.036, 1.454, -1.799], [-2.518, 1.454, -1.799], [-3.777, 3.634, -1.799], [-5.036, -2.907, -1.799], [-1.259, 3.634, -1.799], [-1.259, -0.727, -1.799], [-3.777, -0.727, -0.257], [-5.036, 1.454, -0.257], [-2.518, 1.454, -0.257], [-3.777, 3.634, -0.257], [-5.036, -2.907, -0.257], [-1.259, 3.634, -0.257], [-1.259, -0.727, -0.257], [-2.518, 0.0, 0.257], [-3.777, 2.18, 0.257], [-1.259, 2.18, 0.257], [-2.518, 4.361, 0.257], [-3.777, -2.18, 0.257], [-5.036, 0.0, 0.257], [-1.259, 6.541, 0.257], [-2.518, 0.0, 1.799], [-3.777, 2.18, 1.799], [-1.259, 2.18, 1.799], [-2.518, 4.361, 1.799], [-3.777, -2.18, 1.799], [-5.036, 0.0, 1.799], [-1.259, 6.541, 1.799], [-1.259, 0.727, 2.313], [-2.518, 2.907, 2.313], [-5.036, -1.454, 2.313], [-1.259, 5.088, 2.313], [-2.518, -1.454, 2.313], [-3.777, 0.727, 2.313], [-5.036, 2.907, 2.313], [-1.26, 0.728, 3.856], [-2.518, 2.909, 3.855], [-5.034, -1.453, 3.855], [-1.258, 5.086, 3.854], [-2.517, -1.452, 3.855], [-3.777, 0.728, 3.855], [-5.037, 2.907, 3.856], [-3.778, 3.634, 4.371], [-5.035, -2.906, 4.373], [-1.256, -0.727, 4.369], [-5.036, 1.453, 4.371], [-3.775, -0.726, 4.37], [-1.258, 3.634, 4.37], [-2.519, 1.456, 4.371], [-1.259, -0.725, 5.91], [-3.779, 3.634, 5.912], [-5.036, -2.908, 5.914], [-5.036, 1.455, 5.912], [-2.52, 1.452, 5.914], [-3.777, -0.722, 5.911], [-1.259, 3.635, 5.912], [-2.52, 4.363, 6.424], [-3.778, 2.179, 6.428], [-1.26, 2.181, 6.422], [-2.517, -0.001, 6.428], [-3.777, -2.177, 6.423], [-5.035, 0.001, 6.427], [-6.294, 2.181, 6.427], [-2.52, 4.357, 7.963], [-1.258, 2.182, 7.964], [-3.777, 2.175, 7.972], [-3.78, -2.182, 7.967], [-2.522, -0.003, 7.972], [-5.037, -4.359, 7.967], [-5.034, -0.003, 7.97], [-1.259, 5.088, 8.47], [-2.521, 2.903, 8.476], [-1.262, 0.731, 8.48], [-5.035, 2.906, 8.486], [-2.522, -1.458, 8.482], [-5.031, -1.457, 8.49], [-3.777, 0.719, 8.493], [-1.258, 5.084, 9.997], [-2.515, 2.904, 10.007], [-1.26, 0.728, 10.021], [-2.52, -1.453, 10.028], [-5.034, -1.456, 10.036], [-5.036, 2.906, 10.041], [-3.773, 0.718, 10.044], [-1.254, -0.722, 10.51], [-1.258, 3.631, 10.511], [-3.764, 3.636, 10.523], [-5.037, 1.442, 10.537], [-5.043, -2.911, 10.544], [-2.515, 1.453, 10.555], [-3.781, -0.734, 10.604], [-1.216, 3.586, 11.882], [-1.261, -0.636, 11.894], [-5.07, 1.355, 11.933], [-2.591, 1.474, 11.936], [-3.738, 3.652, 11.966], [-3.732, -0.776, 11.986], [-5.025, -2.922, 11.982], [-2.32, 4.503, 12.929], [-4.939, 2.739, 12.989], [-1.458, 1.358, 13.296], [-4.039, -0.725, 13.736], [-1.32, 3.411, 14.79], [-3.623, 1.512, 14.813], [-1.831, -0.617, 14.986], [-4.411, -2.97, 15.104], [-5.763, 1.176, 16.044], [-3.359, 3.578, 16.112], [-5.515, -1.595, 16.998], [-2.949, 0.578, 16.983], [-3.161, -1.758, 17.852], [-0.581, 0.382, 17.798], [-2.516, 2.586, 18.418], [-5.007, 0.424, 18.411], [-4.91, 2.796, 19.309], [-2.384, 5.01, 19.328], [-3.861, -0.908, 20.14], [-1.351, 1.239, 20.122], [-1.219, 3.662, 21.032], [-3.763, 1.464, 21.039], [-4.35, -2.896, 21.598], [-1.896, -0.675, 21.652], [-3.255, 3.483, 22.452], [-5.821, 1.311, 22.466]]}}], "notes_on_the_results": {"notes": ["the search could add or remove atoms at the chemical potentials given, as if from a reservoir, and the interface energy includes what that gained; had the two crystals been their only source, with pure elements left over, the same cells would give −1.69 J/m², or less if those elements reacted in turn", "the learned potential has this contact's own cell up to 4% from r²SCAN's, so its choice of cells, and the strain energy that the interface energy rests on, are less sure"]}, "run_times": ["structure search with the learned potential PET-MAD (204 atoms): 2,460 s on 16 vCPUs (AMD EPYC).", "r²SCAN relaxation in our DFT code (204 atoms): 266 s on 16 vCPUs (AMD EPYC).", "r²SCAN single point in our DFT code (204 atoms): 2,043 s on 16 vCPUs (Intel Xeon)."]}